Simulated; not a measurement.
{"formula": "Ta6CoAs2", "space_group": "P-62m", "property": "relaxed structure and formation energy", "method": {"name": "r²SCAN", "program": "dft", "known_error": "On compounds other than oxides and halides in our tests, it missed measured formation enthalpies by 0.06 eV per atom and volumes by 1.6% on average. Its competing phases and elements may have used any of our builds. Put on one zero, their energies agreed within 0.13 meV per atom in nine of ten, but about one magnetic run in fifty ended in another state."}, "notes": ["A learned potential took the relaxation's first steps, and DFT finished it. No distortion of lower symmetry was looked for, except any that an order of spins or orbitals brings, so the crystal may be unstable against one.", "The values with spin–orbit coupling rest on a further run, with no atom moved. All the others leave it out.", "The hull is built from a list of measured and predicted phases of these elements, in the same method. Most of those were relaxed by a learned potential and then loosely by DFT, which in a few left the potential's cell as it was.", "In our tests the cohesive energies of 22 transition metals missed by 0.4 eV per atom on average, and a compound carries its elements' errors in proportion.", "The states at the Fermi level are averaged over about 0.1 eV.", "A label such as Ta1 counts that element's sites, in the structure's order.", "The formation energy is relative to bcc Ta, ferromagnetic fcc Co (lower in r²SCAN than its usual form) and black As (not its usual form).", "Our list of phases has no other structure of this formula, so none was compared.", "r²SCAN puts the magnetic metals Cr, Fe and Co too low in energy beside many of their compounds, so one that has been made can seem unstable, most of all where that element is among its competing phases. In our tests, the formation energies of CoSb, Co₂P, Zr₂Co, HfCo₂, FeGe, FeSi and Cr₃Si lay about 0.1 to 0.2 eV per atom above measured ones, but those of Pt's alloys with Cr or Fe (CrPt₃, FePt, FePt₃ and Fe₃Pt) lay about as far below."], "values": {"formation_energy_eV_per_atom": -0.32, "energy_above_hull_meV_per_atom": 98, "cohesive_energy_eV_per_atom": 6.79, "band_gap_eV": 0.0, "states_at_fermi_level_per_eV_per_atom": 0.79, "unenhanced_sommerfeld_coefficient_mJ_per_K2_per_mol_of_atoms": 1.87, "density_g_per_cm3": 14.63, "volume_Å3_per_atom": 16.33, "magnetic_order": "none", "formation_energy_with_spin_orbit_eV_per_atom": -0.329, "band_gap_with_spin_orbit_eV": 0.0, "states_at_fermi_level_with_spin_orbit_per_eV_per_atom": 0.76, "dimensions_of_bonding": 3, "is_polar": false, "nearest_neighbours_Å": {"Ta–Co": 2.45, "Ta–As": 2.69}, "neighbours": {"Ta1": "4 As at 2.74 Å, 1 Co at 2.86 Å and 12 Ta (6 at 2.97 to 3.03 and 6 at 3.45 to 3.68 Å)", "Ta2": "2 Co at 2.45 Å (90° apart), 2 As at 2.69 Å and 10 Ta (8 at 2.97 to 3.03 and 2 at 3.45 Å)", "Co": "9 Ta (6 at 2.45 and 3 at 2.86 Å)", "As": "9 Ta (3 at 2.69 and 6 at 2.74 Å)"}, "shortest_distances_of_other_pairs_Å": {"Co–Co": 3.45}, "lowest_mixture_of_other_formulas": [{"formula": "Ta4CoAs", "space_group": "I422", "share_of_atoms": 0.667, "formation_energy_eV_per_atom": -0.384, "structure_is_by_analogy": true}, {"formula": "Ta3As", "space_group": "P4_2/n", "share_of_atoms": 0.191, "formation_energy_eV_per_atom": -0.402, "structure_is_from": "the Materials Project"}, {"formula": "Ta5As4", "space_group": "I4/m", "share_of_atoms": 0.143, "formation_energy_eV_per_atom": -0.597, "structure_is_from": "the Materials Project"}], "energy_above_that_mixture_meV_per_atom": 98}, "structure": {"cell": {"a": 7.01, "c": 3.454}, "sites": [["Ta", "3f", 0.4081, 0, 0], ["Ta", "3g", 0.753, 0, 0.5], ["Co", "1a", 0, 0, 0], ["As", "2d", "1/3", "2/3", 0.5]], "relaxed_in": "r²SCAN", "before_relaxation": {"source": "a calculated one from the Alexandria database", "space_group": "P-62m", "cell": {"a": 7.064, "c": 3.465}, "sites": [["Ta", "3f", 0.4064, 0, 0], ["Ta", "3g", 0.7526, 0, 0.5], ["Co", "1a", 0, 0, 0], ["As", "2d", "1/3", "2/3", 0.5]]}}, "notes_on_the_results": {"notes": ["Through its 4 As, Ta1 shares edges with 8 Ta, and corners with 16 Ta (Ta–As–Ta 68 to 141°). Through its 2 As, Ta2 shares edges with 2 Ta, and corners with 12 Ta (Ta–As–Ta 68 to 141°). That count leaves out Co.", "No lower state came from starting with parallel or opposed spins."]}, "run_times": {"relaxation_and_ground_state": ["The learned potential PET-OMat, first guess at the structure, which DFT may not use (9 atoms): 11 s on 4 vCPUs (AMD EPYC).", "r²SCAN single point, 8 runs: from 11 s (9 atoms, 360 k-points, light settings) to 50 s (18 atoms, 5×5×5 k-mesh, spin-polarised, light settings) on 4 vCPUs (AMD EPYC), summing to 2.6 min.", "r²SCAN single point, 2 runs (18 atoms, 180 k-points, spin-polarised, light settings): 24 to 30 s each on 16 vCPUs (AMD EPYC).", "r²SCAN relaxation (9 atoms, 297 k-points, 6 steps): 30 s on 4 vCPUs (AMD EPYC).", "r²SCAN single point with band energies (9 atoms, 432 k-points, bands at 158 k-points): 16 s on 16 vCPUs (Intel Xeon).", "r²SCAN single point with density of states (9 atoms, 144 k-points, 1,152-point k-mesh for the density of states): 24 s on 4 vCPUs (AMD EPYC).", "r²SCAN+SOC single point with density of states (9 atoms, 144 k-points, 1,152-point k-mesh for the density of states): 20 s on 16 vCPUs (AMD EPYC).", "Together these used 39 vCPU-minutes."]}}